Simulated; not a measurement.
{"formula": "Cu3Zn2Ga8", "space_group": "P2/m", "property": "plasma frequency and Fermi velocity", "method": {"name": "r²SCAN", "program": "The DFT code and BoltzTraP2 26.3.1", "known_error": "In our tests on 28 metals, its plasma frequencies missed the measured ones by 13% in the median and were mostly too high, most of all in the magnets Fe and FeSn, at 1.7 and 2.6 times the measured."}, "notes": ["BoltzTraP2 interpolated the bands from 16168 irreducible k-points. The sums over the Fermi surface are at 300 K, without spin–orbit coupling. The plasma frequency is Drude's, unscreened. All electrons are taken to have one mean free path λ, which isn't calculated. Correlations that make electrons heavier are left out."], "structure": {"cell": {"a": 7.567, "b": 3.918, "c": 7.943, "beta": 117.7}, "sites": [["Cu", "1a", 0, 0, 0], ["Cu", "2n", 0.0357, 0.5, 0.7944], ["Zn", "2m", 0.4698, 0, 0.6967], ["Ga", "2m", 0.2083, 0, 0.3532], ["Ga", "2m", 0.2901, 0, 0.9024], ["Ga", "2n", 0.2003, 0.5, 0.5851], ["Ga", "2n", 0.2793, 0.5, 0.1484]], "relaxed_in": "r²SCAN", "starting_structure": "a calculated one from the Alexandria database"}, "values": {"plasma_frequency_eV": 6.77, "rms_fermi_velocity_1e5_m_per_s": 10.1, "resistivity_times_mean_free_path_1e-16_ohm_m2": 11.4, "lowest_plasma_frequency_eV": 6.22, "highest_plasma_frequency_eV": 7.51, "resistivity_times_mean_free_path_along_best_axis_1e-16_ohm_m2": 9.63, "resistivity_times_mean_free_path_along_worst_axis_1e-16_ohm_m2": 13.2}, "ground_state": {"method": "r²SCAN", "program": "dft", "energy_above_hull_meV_per_atom": 83, "magnetic_order": "none"}, "notes_on_the_results": {"notes": ["The plasma frequency is 7.51 eV along b, 6.51 at 10° from [101] and 6.22 at 7° from [10−1], with a root mean square of 6.77. On their own k-mesh, these sums have 0.27 states per eV and atom at the Fermi level.", "The resistivity times λ is 9.63 × 10⁻¹⁶ Ω m² along b, 12.0 at 4° from [101] and 13.2 along [10−1], with a harmonic mean of 11.4."]}, "run_times": {"this_property": ["r²SCAN single point with band energies, 28 runs (13 atoms, 210 k-points): from 12 s (bands at 104 k-points) to 81 s (bands at 1,244 k-points) on 16 vCPUs, summing to 22 min.", "BoltzTraP2, band interpolation and Boltzmann transport, 4 runs (13 atoms, 9 bands): from 14 s (290 irreducible k-points) to 31 s (2,034 irreducible k-points) on 4 vCPUs (Intel Xeon), summing to 81 s.", "BoltzTraP2, band interpolation and Boltzmann transport, 2 runs (13 atoms, 9 bands): 1.9 min (5,913 irreducible k-points) and 14 min (16,168 irreducible k-points) on 32 vCPUs.", "Together these used 15 vCPU-hours."]}}